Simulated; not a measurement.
{"formula": "Fe(AsF3)2(AsF6)2", "space_group": "P2_1/c", "property": "relaxed structure and formation energy", "method": {"name": "r²SCAN+U+rVV10 (U = 2.5 eV on Fe)", "program": "dft", "known_error": "On oxides and halides with a U in our tests, it missed measured formation enthalpies by 0.03 eV per atom and volumes by 2% on average; but in 131 F-rich crystals, r²SCAN+rVV10, mostly without a U, made every volume smaller than the measured one, by 6% on average. Its competing phases and elements may have used any of our builds. Put on one zero, their energies agreed within 0.13 meV per atom in nine of ten, but about one magnetic run in fifty ended in another state."}, "notes": ["A learned potential took the relaxation's first steps, and DFT finished it. No distortion of lower symmetry was looked for, except any that an order of spins or orbitals brings, so the crystal may be unstable against one.", "The hull is built from a list of measured and predicted phases of these elements, in the same method. Most of those were relaxed by a learned potential and then loosely by DFT, which in a few left the potential's cell as it was.", "The energies of the metals with a U, and of O₂, F₂ and Cl₂, each have a shift that is fitted to measured formation enthalpies.", "In our tests on fluorides of Cr and Co, the method favoured the metal's higher valence by about 0.2 eV per metal atom, which bears on the energy above the hull.", "A label such as As1 counts that element's sites, in the structure's order.", "The formation energy is relative to Fe's fitted energy, grey As and F₂'s fitted energy.", "Our list of phases has no other structure of this formula, so none was compared.", "In our tests on five chlorides and bromides, the gap in r²SCAN with a U was up to 1.5 eV too narrow. We have tested no fluoride, whose gap may be several eV too narrow.", "r²SCAN+U+rVV10 can choose the wrong magnetic order, or give one to a crystal that really has none."], "caution": "Some of these results are doubtful; see the notes after them.", "structure": {"cell": {"a": 7.181, "b": 12.197, "c": 9.791, "beta": 133.18}, "sites": [["Fe", "2a", 0, 0, 0], ["As", "2b", 0.5, 0, 0], ["As", "2d", 0.5, 0, 0.5], ["As", "4e", 0.0916, 0.2064, 0.5298], ["F", "4e", 0.0496, 0.7515, 0.6902], ["F", "4e", 0.0353, 0.1593, 0.0791], ["F", "4e", 0.2086, 0.0424, 0.9334], ["F", "4e", 0.2133, 0.0452, 0.4257], ["F", "4e", 0.337, 0.5431, 0.7681], ["F", "4e", 0.3284, 0.5437, 0.2741], ["F", "4e", 0.393, 0.2446, 0.6326], ["F", "4e", 0.4508, 0.6261, 0.0467], ["F", "4e", 0.5264, 0.1273, 0.9399]], "relaxed_in": "r²SCAN+U+rVV10 (U = 2.5 eV on Fe)", "before_relaxation": {"source": "a calculated one from the Materials Project", "space_group": "P2_1/c", "cell": {"a": 7.498, "b": 13.174, "c": 10.432, "beta": 133.92}, "sites": [["Fe", "2a", 0, 0, 0], ["As", "2b", 0.5, 0, 0], ["As", "2d", 0.5, 0, 0.5], ["As", "4e", 0.0841, 0.2182, 0.5162], ["F", "4e", 0.0124, 0.7436, 0.6845], ["F", "4e", 0.0155, 0.155, 0.0525], ["F", "4e", 0.2135, 0.0301, 0.943], ["F", "4e", 0.2327, 0.0512, 0.4402], ["F", "4e", 0.3215, 0.5309, 0.7678], ["F", "4e", 0.324, 0.5459, 0.2833], ["F", "4e", 0.3961, 0.2484, 0.65], ["F", "4e", 0.4303, 0.6187, 0.0299], ["F", "4e", 0.4949, 0.1212, 0.9288]]}}, "values": {"formation_energy_eV_per_atom": -2.32, "energy_above_hull_meV_per_atom": 4, "band_gap_eV": 3.37, "gap_is_direct": true, "least_direct_gap_eV": 3.37, "density_g_per_cm3": 3.7, "volume_Å3_per_atom": 13.59, "magnetic_order": "ferromagnetic", "kind_of_order_is_decided_in_this_method": false, "net_moment_μB_per_formula_unit": 4.0, "dimensions_of_bonding": 2, "is_polar": false, "nearest_neighbours_Å": {"As–F": 1.71, "Fe–F": 2.04}, "neighbours": {"Fe": "6 F (2 at 2.04, 2 at 2.07 and 2 at 2.08 Å) [FeF₆ octahedron]", "As1 and As2": "6 F at 1.71 to 1.79 Å [AsF₆ octahedron]", "As3": "3 F (1 at 1.71, 1 at 1.72 and 1 at 1.83 Å) [AsF₃ trigonal pyramid]", "F1, F4, F6, F7, F8 and F9": "1 As at 1.71 to 1.74 Å", "F2, F3 and F5": "1 As at 1.78 to 1.83 Å and 1 Fe at 2.04 to 2.08 Å (As–F–Fe 136 to 138°)"}, "lowest_mixture_of_other_formulas": [{"formula": "As2F8", "space_group": "P2_1/m", "share_of_atoms": 0.652, "formation_energy_eV_per_atom": -2.255, "structure_is_by_analogy": true}, {"formula": "AsF3", "space_group": "Pna2_1", "share_of_atoms": 0.174, "formation_energy_eV_per_atom": -2.274, "structure_is_from": "the Materials Project"}, {"formula": "FeF3", "space_group": "R-3c", "share_of_atoms": 0.174, "formation_energy_eV_per_atom": -2.635, "structure_is_from": "the Materials Project"}], "energy_above_that_mixture_meV_per_atom": 4}, "notes_on_the_results": {"notes": ["Through its 6 F, Fe shares corners with 6 As. Through their 6 F, As1 and As2 each share corners with 2 Fe. Through its 3 F, As3 shares a corner with 1 Fe.", "The strongest bonds, judged by their lengths, form layers, and the shortest contact between those is As–F at 2.62 Å.", "The relaxed crystal is itself among the listed phases, one from the Materials Project, and the Materials Project or the COD lists a sample in its space group.", "The magnetic order is undecided, since the lowest states are too close to rank with confidence. The spins lie 7.2 Å or more apart and hardly couple, so they would be paramagnetic at all but the lowest temperatures.", "The gap depends on the order: in r²SCAN+U+rVV10 and on the same k-points, another state, with opposed spins and no net moment, has a gap that is 0.07 eV wider.", "Occupations of the d shells' natural orbitals, out of 1 for each spin, with U = 2.5 eV on Fe: Fe, majority 1.00 × 3, 0.99 × 2 and minority 0.99, 0.08, 0.06, 0.02 × 2.", "The electrons with a U may settle in several states, and this is the lowest that a search found in this cell.", "The band gap is direct, at Γ. Both edges of the gap belong to the minority spin. The valence bands are as high at the zone-boundary point k = (0, 0, 0.5), to within 0.01 eV. Here k is in the reciprocal axes of the conventional cell."]}, "run_times": {"relaxation_and_ground_state": ["The learned potential PET-OMat, first guess at the structure, which DFT may not use (46 atoms): 18 s on 4 vCPUs (AMD EPYC).", "r²SCAN+U+rVV10 single point, 23 runs: from 11 s (46 atoms, 8 k-points, spin-polarised, light settings) to 2.7 min (92 atoms, 24 k-points, spin-polarised, light settings) on 16 vCPUs (AMD EPYC), summing to 18 min.", "r²SCAN+U+rVV10 search for the lowest filling of the orbitals, 2 runs (46 atoms, 4 k-points, spin-polarised, light settings): 3.0 to 19 min each on 4 vCPUs (AMD EPYC).", "r²SCAN+U+rVV10 relaxation, 6 runs (46 atoms, spin-polarised): from 49 s (16 k-points, 2 steps) to 2.9 min (18 k-points, 12 steps) on 16 vCPUs (AMD EPYC), summing to 11 min.", "r²SCAN+U+rVV10 single point with band energies, 2 runs (46 atoms, 72 k-points, spin-polarised): 79 s (bands at 22 k-points) and 1.8 min (bands at 69 k-points) on 16 vCPUs (AMD EPYC).", "Together these used 10 vCPU-hours."]}}